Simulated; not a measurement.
{"formula": "YbMnGe", "space_group": "P-62m", "property": "plasma frequency and Fermi velocity", "method": {"name": "r²SCAN", "program": "The DFT code and BoltzTraP2 26.3.1", "known_error": "In our tests on 28 metals, its plasma frequencies missed the measured ones by 13% in the median and were mostly too high, most of all in the magnets Fe and FeSn, at 1.7 and 2.6 times the measured."}, "notes": ["BoltzTraP2 interpolated the bands from 428 irreducible k-points. The sums over the Fermi surface are at 300 K, without spin–orbit coupling, averaged over magnetic domains. The plasma frequency is Drude's, unscreened. All electrons are taken to have one mean free path λ, which isn't calculated. Correlations that make electrons heavier are left out.", "These are the figures of the magnetic order that is given, and can change much with that order.", "The remaining notes are on the crystal's structure and ground state.", "A real form can lie above another if it is made at high pressure or temperature. DFT can also misrank two forms, as r²SCAN puts rutile above anatase, and hcp Co above bcc.", "r²SCAN binds trivalent Yb too weakly, by about 0.6 eV for each Yb atom beyond its usual error, and divalent YbCl₂ by 0.4, in our tests against measurement. It also puts Yb's filled 4f levels too high, which narrows the gap of a compound of divalent Yb or closes it.", "r²SCAN can give a metal moments that are too large, or that the real one lacks, and can choose the wrong order.", "r²SCAN's large moments on Mn made several metals' volumes over 5% too large in our tests."], "caution": "The crystal's structure or ground state is in some doubt; see the notes after the results.", "values": {"plasma_frequency_eV": 0.93, "rms_fermi_velocity_1e5_m_per_s": 0.81, "resistivity_times_mean_free_path_1e-16_ohm_m2": 53.8, "lowest_plasma_frequency_eV": 0.49, "highest_plasma_frequency_eV": 1.45, "resistivity_times_mean_free_path_along_best_axis_1e-16_ohm_m2": 22.3, "resistivity_times_mean_free_path_along_worst_axis_1e-16_ohm_m2": 185}, "structure": {"cell": {"a": 6.968, "c": 4.261}, "sites": [["Yb", "3f", 0.4233, 0, 0], ["Mn", "3g", 0.7636, 0, 0.5], ["Ge", "1a", 0, 0, 0], ["Ge", "2d", "1/3", "2/3", 0.5]], "relaxed_in": "r²SCAN", "starting_structure": "a measured one from the Crystallography Open Database"}, "ground_state": {"method": "r²SCAN", "program": "dft", "energy_above_hull_meV_per_atom": 17, "magnetic_order": "antiferromagnetic", "kind_of_order_is_decided_in_this_method": false}, "notes_on_the_results": {"notes": ["The plasma frequency is 0.49 eV in the ab plane and 1.45 along c, with a root mean square of 0.93. On their own k-mesh, these sums have 1.01 states per eV and atom at the Fermi level.", "The resistivity times λ is 185 × 10⁻¹⁶ Ω m² in the ab plane and 22.3 along c, with a harmonic mean of 53.8.", "The remaining notes are on the crystal's structure and ground state.", "The crystal lies 17 meV per atom above another structure of this formula, a measured one (COD 1531477) in space group Pnma.", "The magnetic order is undecided, since the lowest states are too close to rank with confidence.", "In its magnetic order, a distortion strains the crystal by up to 0.4% and shifts atoms by up to 0.02 Å, which is averaged out in the structure that is given.", "Spin–orbit coupling takes the ground state's density of states at the Fermi level from 1.06 to 2.37 per eV per atom. So large a change may come from a sharp peak, and is then unreliable."]}, "run_times": {"this_property": ["r²SCAN single point with band energies, 8 runs (18 atoms, 288 k-points, spin-polarised): from 99 s (bands at 64 k-points) to 3.5 min (bands at 160 k-points) on 16 vCPUs (AMD EPYC), summing to 22 min.", "BoltzTraP2, band interpolation and Boltzmann transport, 3 runs (18 atoms, 58 bands): from 7 s (64 irreducible k-points) to 9 s (428 irreducible k-points) on 4 vCPUs (AMD EPYC), summing to 24 s.", "Together these used 5.8 vCPU-hours."]}}